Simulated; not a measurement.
{"material": "amorphous Hf₂Y₂O₇ on AlGaAs₂", "family": "amorphous insulators on silicon, germanium and other cubic channels", "design": {"channel": "AlGaAs2", "host": "Hf", "guest": "Y", "share": 0.5, "nitrogen": 0}, "what": "one periodic stack of amorphous Hf₂Y₂O₇ and AlGaAs₂(001), with two interfaces", "formula": "Al24Ga24Hf22Y22As40O89", "method": "A stack is periodic, with two abrupt interfaces on AlGaAs₂(001), and has no native oxide, interlayer, hydrogen or fixed charge. Both of the channel's faces end in Al and Ga. The insulator has just enough extra anions to take the electrons of the faces' cut bonds. The channel is an unstrained, ordered cell of eight atoms, and not a random alloy. The insulator was melted and quenched between the faces by the learned potential PET-MAD, with every mass set to 25 u, under restraints that keep the channel whole, its back bonds free of anions, the anions apart and the film unpolarised. Then r²SCAN relaxed it for up to about eight steps at one k-point, with the channel's inner planes held, and lined up the two sides by the potentials at their atoms. The insulator's edges are medians over 6 cells of the glass alone, which PET-MAD quenched and r²SCAN relaxed. They are from PBE0 with 1/ε∞ of exact exchange, in one snapshot of PET-MAD's zero-point and 300 K vibrations. The channel's edges are HSE06's at r²SCAN's lattice, with the valence edge raised as spin–orbit coupling raises r²SCAN's. The code is our DFT code, but for the channel's lattice and spin–orbit shift and the glass's ε∞, which are VASP's.", "check_against_measurements": {"summary": "This method failed its check, against internal photoemission from one group on 12 channels and photoemission from seven groups on silicon. Between channels, a change in the insulator's conduction edge over the channel's valence edge was 0.68 eV off (root mean square), where 0.5 was allowed and predicting no change gives 0.70. A change of insulator was 0.69 eV off for electrons, against 0.64, and 0.87 for holes, against 0.92. Without silica, both were about twice as far off as predicting no change. Against internal photoemission, the conduction edges of insulators other than silica lay 0.5 eV too low on silicon, on average, and 0.5 eV too high on germanium. Barriers for holes were 0.7 eV too high on average, and Al₂O₃'s and HfO₂'s on silicon 0.9 to 2.3 eV too high. Nine of the alloy channels weren't compared, SiGe among them. The channel's gap, which the barrier for electrons subtracts, is unchecked, as are the density, the permittivity and the bonds.", "properties": {}}, "caveats": ["The potential feels no long-range field, and it sets where the ions near the interface end up, and so the interface's dipole. Melting eight pairs again in r²SCAN moved their mean barriers by up to 0.7 eV, and the standard errors leave that out.", "A stack has a gap if r²SCAN gives it over 0.3 eV at its one k-point. The others are averaged in, and the mean is unsound if they are the majority.", "By our own rule, a cell is partly crystallised if its cations' strongest Bragg peak is over half a perfect crystal's. Glassy ones have 0.15 to 0.4 of it, and some lie between.", "The hybrid's gaps of these glasses can miss those of real films by about 2 eV either way. Silica's is 9.9 eV against a measured 8.9 (Afanas'ev and Stesmans, 2000)."], "this_stack": {"electron_barrier_ev": 1.291, "hole_barrier_ev": 3.157, "r2scan_gap_at_one_k_point_ev": 1.744}, "mean_of_all_stacks": {"electron_barrier_ev": 1.375, "hole_barrier_ev": 3.074, "percent_with_a_gap": 100.0}, "partly_crystallised": false, "strongest_bragg_peak_of_the_cations": 0.249, "mean_atom_of_the_channel_faces": {"bonds_to_insulator_anions": 2.0, "bonds_to_insulator_cations": 0.125, "bonds_along_the_face": 0.0, "share_with_under_four_bonds": 0.062}, "largest_force_left_ev_angstrom": 0.104, "quench_ps": 13.8, "structure_from_learned_potential": {"lattice_angstrom": [[11.347, 0.0, 0.0], [0.0, 11.347, 0.0], [0.0, 0.0, 30.698]], "sites_fractional": [["Al", 0.9495, 0.9902, 0.4744], ["Ga", 0.2836, 0.2673, 0.4659], ["Al", 0.0562, 0.474, 0.4732], ["Ga", 0.2244, 0.717, 0.4596], ["Al", 0.53, 0.0275, 0.467], ["Ga", 0.7121, 0.2643, 0.4611], ["Al", 0.4715, 0.4827, 0.4665], ["Ga", 0.7733, 0.7553, 0.455], ["As", 0.1381, 0.3618, 0.4148], ["As", 0.3803, 0.1177, 0.4182], ["As", 0.1113, 0.8691, 0.4195], ["As", 0.3756, 0.6221, 0.4166], ["As", 0.6062, 0.3875, 0.413], ["As", 0.863, 0.133, 0.4199], ["As", 0.6272, 0.8767, 0.4183], ["As", 0.8907, 0.6014, 0.4212], ["Al", 0.9964, 0.245, 0.3717], ["Ga", 0.2436, 0.9901, 0.372], ["Al", 0.9984, 0.7417, 0.3715], ["Ga", 0.2509, 0.4992, 0.3694], ["Al", 0.4958, 0.2463, 0.3691], ["Ga", 0.7511, 0.0044, 0.3706], ["Al", 0.5, 0.7511, 0.371], ["Ga", 0.7528, 0.501, 0.3709], ["As", 0.1246, 0.125, 0.3234], ["As", 0.3754, 0.375, 0.3234], ["As", 0.1246, 0.625, 0.3234], ["As", 0.3754, 0.875, 0.3234], ["As", 0.6246, 0.125, 0.3234], ["As", 0.8754, 0.375, 0.3234], ["As", 0.6246, 0.625, 0.3234], ["As", 0.8754, 0.875, 0.3234], ["Al", 0.0, 0.0, 0.2772], ["Ga", 0.25, 0.25, 0.2772], ["Al", 0.0, 0.5, 0.2772], ["Ga", 0.25, 0.75, 0.2772], ["Al", 0.5, 0.0, 0.2772], ["Ga", 0.75, 0.25, 0.2772], ["Al", 0.5, 0.5, 0.2772], ["Ga", 0.75, 0.75, 0.2772], ["As", 0.1246, 0.375, 0.231], ["As", 0.3754, 0.125, 0.231], ["As", 0.1246, 0.875, 0.231], ["As", 0.3754, 0.625, 0.231], ["As", 0.6246, 0.375, 0.231], ["As", 0.8754, 0.125, 0.231], ["As", 0.6246, 0.875, 0.231], ["As", 0.8754, 0.625, 0.231], ["Al", 0.0, 0.25, 0.1848], ["Ga", 0.25, 0.0, 0.1848], ["Al", 0.0, 0.75, 0.1848], ["Ga", 0.25, 0.5, 0.1848], ["Al", 0.5, 0.25, 0.1848], ["Ga", 0.75, 0.0, 0.1848], ["Al", 0.5, 0.75, 0.1848], ["Ga", 0.75, 0.5, 0.1848], ["As", 0.1246, 0.125, 0.1386], ["As", 0.3754, 0.375, 0.1386], ["As", 0.1246, 0.625, 0.1386], ["As", 0.3754, 0.875, 0.1386], ["As", 0.6246, 0.125, 0.1386], ["As", 0.8754, 0.375, 0.1386], ["As", 0.6246, 0.625, 0.1386], ["As", 0.8754, 0.875, 0.1386], ["Al", 0.0035, 0.0018, 0.0901], ["Ga", 0.2483, 0.252, 0.0911], ["Al", 0.9967, 0.5087, 0.0914], ["Ga", 0.249, 0.75, 0.091], ["Al", 0.4958, 0.0056, 0.0935], ["Ga", 0.7552, 0.2494, 0.0929], ["Al", 0.5021, 0.5006, 0.0913], ["Ga", 0.7516, 0.7479, 0.093], ["As", 0.118, 0.3837, 0.0447], ["As", 0.3778, 0.1305, 0.0442], ["As", 0.1248, 0.8726, 0.0422], ["As", 0.3922, 0.6431, 0.043], ["As", 0.6312, 0.3735, 0.0476], ["As", 0.8892, 0.1399, 0.044], ["As", 0.6296, 0.8817, 0.0522], ["As", 0.8807, 0.6412, 0.0407], ["Al", 0.9748, 0.2934, 0.9908], ["Ga", 0.2755, 0.98, 0.0004], ["Al", 0.9676, 0.8003, 0.9903], ["Ga", 0.2663, 0.5012, 0.009], ["Al", 0.5468, 0.2108, 0.002], ["Ga", 0.752, 0.0094, 0.0076], ["Al", 0.5041, 0.801, 0.996], ["Ga", 0.763, 0.4984, 0.0016], ["Y", 0.8195, 0.7627, 0.6642], ["Y", 0.3507, 0.528, 0.7264], ["Hf", 0.169, 0.4868, 0.8286], ["O", 0.7293, 0.9466, 0.8013], ["O", 0.4549, 0.667, 0.6888], ["O", 0.8756, 0.8196, 0.5968], ["O", 0.256, 0.9255, 0.7234], ["O", 0.6494, 0.9484, 0.5617], ["O", 0.1839, 0.1547, 0.8464], ["O", 0.731, 0.0001, 0.8952], ["O", 0.3318, 0.2013, 0.9052], ["O", 0.4728, 0.8215, 0.6061], ["O", 0.998, 0.85, 0.6695], ["Hf", 0.0282, 0.6916, 0.8753], ["Hf", 0.8731, 0.2176, 0.7548], ["Hf", 0.574, 0.9675, 0.6205], ["Y", 0.6096, 0.6717, 0.7443], ["O", 0.5523, 0.5512, 0.5074], ["O", 0.3462, 0.0896, 0.7844], ["O", 0.7487, 0.4086, 0.8556], ["Y", 0.0395, 0.0477, 0.8215], ["O", 0.306, 0.4697, 0.9545], ["Y", 0.8791, 0.2054, 0.6462], ["O", 0.5258, 0.5858, 0.8603], ["Y", 0.5337, 0.9726, 0.9177], ["O", 0.3667, 0.2313, 0.6184], ["O", 0.5932, 0.421, 0.5987], ["O", 0.0627, 0.7889, 0.5522], ["Hf", 0.3485, 0.2199, 0.8277], ["O", 0.0556, 0.1601, 0.7585], ["O", 0.0543, 0.4107, 0.7831], ["O", 0.6297, 0.645, 0.5856], ["O", 0.2932, 0.7807, 0.5118], ["O", 0.483, 0.7614, 0.7853], ["Hf", 0.1502, 0.1434, 0.9139], ["Y", 0.5485, 0.7907, 0.5388], ["Y", 0.1669, 0.7795, 0.7699], ["O", 0.2348, 0.1907, 0.5158], ["O", 0.6375, 0.1485, 0.6138], ["O", 0.3711, 0.3868, 0.4872], ["O", 0.5221, 0.2931, 0.8035], ["Y", 0.884, 0.4911, 0.8118], ["O", 0.0024, 0.7648, 0.9362], ["O", 0.5395, 0.4829, 0.7576], ["O", 0.945, 0.6101, 0.6842], ["O", 0.2942, 0.3916, 0.8578], ["Y", 0.6991, 0.9814, 0.7306], ["O", 0.6842, 0.6033, 0.6758], ["O", 0.726, 0.606, 0.8008], ["O", 0.1417, 0.0363, 0.567], ["O", 0.8478, 0.3697, 0.9745], ["Hf", 0.8914, 0.7383, 0.5416], ["Y", 0.6534, 0.6892, 0.899], ["O", 0.6812, 0.3167, 0.6812], ["O", 0.4811, 0.2182, 0.7043], ["O", 0.5368, 0.3682, 0.8807], ["O", 0.8233, 0.7534, 0.8767], ["O", 0.5104, 0.9786, 0.7468], ["O", 0.726, 0.7106, 0.5126], ["O", 0.4068, 0.9066, 0.9757], ["O", 0.6308, 0.0949, 0.9785], ["O", 0.724, 0.3391, 0.5176], ["Y", 0.0653, 0.0067, 0.7064], ["O", 0.6934, 0.1656, 0.7615], ["O", 0.1916, 0.4489, 0.6868], ["O", 0.0023, 0.6654, 0.8051], ["O", 0.9087, 0.2364, 0.5744], ["O", 0.3627, 0.5763, 0.5993], ["O", 0.8733, 0.5542, 0.5536], ["Y", 0.8163, 0.4635, 0.6906], ["Y", 0.2561, 0.9842, 0.5053], ["O", 0.4967, 0.84, 0.8683], ["O", 0.9987, 0.8654, 0.8533], ["O", 0.901, 0.0669, 0.5225], ["Hf", 0.107, 0.61, 0.6645], ["O", 0.2143, 0.1686, 0.6912], ["Y", 0.3763, 0.6964, 0.8431], ["O", 0.07, 0.2588, 0.9496], ["O", 0.2156, 0.6798, 0.7085], ["O", 0.8765, 0.4, 0.6296], ["O", 0.6924, 0.5403, 0.9472], ["O", 0.1988, 0.0194, 0.9512], ["O", 0.0228, 0.0798, 0.6381], ["O", 0.0187, 0.9069, 0.7674], ["O", 0.8615, 0.9118, 0.974], ["O", 0.1955, 0.648, 0.8677], ["O", 0.7652, 0.7927, 0.7338], ["Hf", 0.5246, 0.5838, 0.6334], ["O", 0.1344, 0.5962, 0.4932], ["O", 0.4356, 0.0005, 0.6622], ["Hf", 0.5967, 0.4567, 0.8261], ["Y", 0.2134, 0.6615, 0.5582], ["O", 0.88, 0.1622, 0.8168], ["Hf", 0.0548, 0.1731, 0.5328], ["Hf", 0.5956, 0.305, 0.7422], ["O", 0.4436, 0.4344, 0.6643], ["Hf", 0.1354, 0.3067, 0.734], ["O", 0.0286, 0.3659, 0.5143], ["Hf", 0.3718, 0.0701, 0.7184], ["Hf", 0.5376, 0.2842, 0.6399], ["Y", 0.7352, 0.1331, 0.5466], ["Hf", 0.3921, 0.359, 0.9173], ["O", 0.1725, 0.7416, 0.6243], ["O", 0.5961, 0.7992, 0.9506], ["O", 0.2765, 0.3267, 0.7728], ["O", 0.2095, 0.9597, 0.6392], ["Y", 0.8546, 0.7966, 0.7995], ["O", 0.9949, 0.0586, 0.8958], ["O", 0.6905, 0.9134, 0.6616], ["Y", 0.2793, 0.4075, 0.6191], ["O", 0.4511, 0.9566, 0.5075], ["O", 0.7795, 0.3798, 0.7596], ["O", 0.4977, 0.0728, 0.8503], ["Y", 0.6952, 0.364, 0.9233], ["Hf", 0.9754, 0.4119, 0.5775], ["Hf", 0.4459, 0.9333, 0.8076], ["O", 0.2702, 0.5907, 0.7898], ["O", 0.5225, 0.3041, 0.9584], ["Hf", 0.6803, 0.5044, 0.5462], ["O", 0.109, 0.5194, 0.6028], ["O", 0.8609, 0.0896, 0.7088], ["Y", 0.3312, 0.8204, 0.6637], ["O", 0.632, 0.1314, 0.4859], ["O", 0.2859, 0.8609, 0.8172], ["O", 0.0868, 0.0594, 0.482], ["O", 0.1273, 0.2801, 0.5963], ["O", 0.9604, 0.3113, 0.7044], ["Hf", 0.8874, 0.9194, 0.9059], ["Y", 0.6956, 0.1049, 0.8334], ["Hf", 0.0594, 0.8916, 0.6092], ["O", 0.892, 0.8466, 0.4863], ["O", 0.0126, 0.5113, 0.8666], ["Hf", 0.2068, 0.1328, 0.6228]]}, "structure_after_r2scan": {"lattice_angstrom": [[11.347, 0.0, 0.0], [0.0, 11.347, 0.0], [0.0, 0.0, 30.698]], "sites_fractional": [["Al", 0.941, 0.9891, 0.4736], ["Ga", 0.2757, 0.2654, 0.4657], ["Al", 0.0425, 0.4755, 0.4726], ["Ga", 0.219, 0.7143, 0.4601], ["Al", 0.5214, 0.0248, 0.4649], ["Ga", 0.7074, 0.2585, 0.4611], ["Al", 0.4688, 0.4775, 0.4653], ["Ga", 0.7638, 0.7601, 0.4543], ["As", 0.1322, 0.3626, 0.4155], ["As", 0.3747, 0.1195, 0.4172], ["As", 0.1113, 0.8672, 0.419], ["As", 0.3721, 0.6213, 0.4171], ["As", 0.6057, 0.3844, 0.4128], ["As", 0.8592, 0.1324, 0.4193], ["As", 0.6223, 0.8783, 0.4159], ["As", 0.883, 0.6034, 0.4219], ["Al", 0.9953, 0.2443, 0.3716], ["Ga", 0.243, 0.9898, 0.3719], ["Al", 0.9965, 0.7404, 0.3717], ["Ga", 0.2485, 0.4973, 0.3698], ["Al", 0.4942, 0.245, 0.369], ["Ga", 0.7496, 0.0039, 0.3697], ["Al", 0.4969, 0.7488, 0.3706], ["Ga", 0.7505, 0.499, 0.3708], ["As", 0.1246, 0.125, 0.3234], ["As", 0.3754, 0.375, 0.3234], ["As", 0.1246, 0.625, 0.3234], ["As", 0.3754, 0.875, 0.3234], ["As", 0.6246, 0.125, 0.3234], ["As", 0.8754, 0.375, 0.3234], ["As", 0.6246, 0.625, 0.3234], ["As", 0.8754, 0.875, 0.3234], ["Al", 0.0, 0.0, 0.2772], ["Ga", 0.25, 0.25, 0.2772], ["Al", 0.0, 0.5, 0.2772], ["Ga", 0.25, 0.75, 0.2772], ["Al", 0.5, 0.0, 0.2772], ["Ga", 0.75, 0.25, 0.2772], ["Al", 0.5, 0.5, 0.2772], ["Ga", 0.75, 0.75, 0.2772], ["As", 0.1246, 0.375, 0.231], ["As", 0.3754, 0.125, 0.231], ["As", 0.1246, 0.875, 0.231], ["As", 0.3754, 0.625, 0.231], ["As", 0.6246, 0.375, 0.231], ["As", 0.8754, 0.125, 0.231], ["As", 0.6246, 0.875, 0.231], ["As", 0.8754, 0.625, 0.231], ["Al", 0.0, 0.25, 0.1848], ["Ga", 0.25, 0.0, 0.1848], ["Al", 0.0, 0.75, 0.1848], ["Ga", 0.25, 0.5, 0.1848], ["Al", 0.5, 0.25, 0.1848], ["Ga", 0.75, 0.0, 0.1848], ["Al", 0.5, 0.75, 0.1848], ["Ga", 0.75, 0.5, 0.1848], ["As", 0.1246, 0.125, 0.1386], ["As", 0.3754, 0.375, 0.1386], ["As", 0.1246, 0.625, 0.1386], ["As", 0.3754, 0.875, 0.1386], ["As", 0.6246, 0.125, 0.1386], ["As", 0.8754, 0.375, 0.1386], ["As", 0.6246, 0.625, 0.1386], ["As", 0.8754, 0.875, 0.1386], ["Al", 0.0027, 0.0019, 0.0899], ["Ga", 0.248, 0.2518, 0.0914], ["Al", 0.9972, 0.5073, 0.0913], ["Ga", 0.2478, 0.7506, 0.0913], ["Al", 0.4959, 0.0047, 0.0935], ["Ga", 0.7545, 0.2496, 0.0926], ["Al", 0.5021, 0.4992, 0.0912], ["Ga", 0.7522, 0.7469, 0.0933], ["As", 0.1161, 0.38, 0.0443], ["As", 0.3753, 0.128, 0.0442], ["As", 0.1215, 0.8707, 0.0414], ["As", 0.3904, 0.6415, 0.0432], ["As", 0.6274, 0.3698, 0.0461], ["As", 0.8873, 0.1393, 0.0431], ["As", 0.6283, 0.8786, 0.0523], ["As", 0.8789, 0.6383, 0.0404], ["Al", 0.9723, 0.2923, 0.99], ["Ga", 0.2718, 0.9791, 0.9998], ["Al", 0.9638, 0.7964, 0.9906], ["Ga", 0.2628, 0.5007, 0.0092], ["Al", 0.5429, 0.2044, 0.0011], ["Ga", 0.7492, 0.0067, 0.0077], ["Al", 0.5003, 0.797, 0.9972], ["Ga", 0.7604, 0.4949, 0.0013], ["Y", 0.8008, 0.7571, 0.6629], ["Y", 0.3341, 0.522, 0.7262], ["Hf", 0.156, 0.4861, 0.8278], ["O", 0.7143, 0.935, 0.8007], ["O", 0.438, 0.6627, 0.6886], ["O", 0.858, 0.8181, 0.5955], ["O", 0.2393, 0.9218, 0.7239], ["O", 0.6289, 0.9487, 0.5622], ["O", 0.1632, 0.161, 0.8442], ["O", 0.7249, 0.987, 0.8952], ["O", 0.3225, 0.2002, 0.8991], ["O", 0.4535, 0.8198, 0.606], ["O", 0.9778, 0.8456, 0.6685], ["Hf", 0.0151, 0.6858, 0.8751], ["Hf", 0.8562, 0.2095, 0.7548], ["Hf", 0.5552, 0.9645, 0.621], ["Y", 0.5933, 0.6679, 0.7437], ["O", 0.5503, 0.5438, 0.5065], ["O", 0.334, 0.0876, 0.7856], ["O", 0.7389, 0.4055, 0.8558], ["Y", 0.0276, 0.0413, 0.8209], ["O", 0.3048, 0.4676, 0.9549], ["Y", 0.8565, 0.2013, 0.6459], ["O", 0.5221, 0.5905, 0.8561], ["Y", 0.5259, 0.9652, 0.9185], ["O", 0.3502, 0.2258, 0.6189], ["O", 0.5736, 0.4127, 0.5997], ["O", 0.0464, 0.7855, 0.5518], ["Hf", 0.3287, 0.2236, 0.8265], ["O", 0.0386, 0.1551, 0.7574], ["O", 0.0399, 0.4078, 0.782], ["O", 0.6122, 0.6381, 0.5854], ["O", 0.285, 0.7773, 0.513], ["O", 0.4684, 0.7587, 0.785], ["Hf", 0.1414, 0.1407, 0.9122], ["Y", 0.5315, 0.7887, 0.5387], ["Y", 0.1546, 0.775, 0.7703], ["O", 0.2237, 0.1896, 0.5156], ["O", 0.6245, 0.1448, 0.6158], ["O", 0.3688, 0.3813, 0.4861], ["O", 0.5046, 0.2928, 0.8053], ["Y", 0.8733, 0.4849, 0.8118], ["O", 0.9961, 0.7623, 0.9359], ["O", 0.5256, 0.4782, 0.757], ["O", 0.9276, 0.604, 0.6823], ["O", 0.2848, 0.3967, 0.8571], ["Y", 0.6824, 0.9738, 0.7306], ["O", 0.6663, 0.598, 0.6753], ["O", 0.7192, 0.6011, 0.7974], ["O", 0.128, 0.034, 0.5675], ["O", 0.8449, 0.3682, 0.9733], ["Hf", 0.8738, 0.7361, 0.5405], ["Y", 0.6455, 0.6837, 0.8995], ["O", 0.6631, 0.312, 0.6827], ["O", 0.4631, 0.2145, 0.7057], ["O", 0.5277, 0.3818, 0.8824], ["O", 0.8169, 0.742, 0.8766], ["O", 0.4937, 0.9735, 0.7464], ["O", 0.7101, 0.7271, 0.5118], ["O", 0.4032, 0.9026, 0.9767], ["O", 0.6286, 0.0896, 0.9777], ["O", 0.7127, 0.3305, 0.5189], ["Y", 0.0485, 0.0003, 0.7058], ["O", 0.6761, 0.1574, 0.7627], ["O", 0.1736, 0.4442, 0.6863], ["O", 0.9926, 0.6584, 0.8043], ["O", 0.8956, 0.2316, 0.5747], ["O", 0.3451, 0.5717, 0.5995], ["O", 0.8535, 0.5508, 0.553], ["Y", 0.7978, 0.4587, 0.6912], ["Y", 0.2458, 0.9835, 0.5061], ["O", 0.4819, 0.8342, 0.8691], ["O", 0.9869, 0.859, 0.8523], ["O", 0.8884, 0.0666, 0.5209], ["Hf", 0.0903, 0.6053, 0.6638], ["O", 0.198, 0.1651, 0.6918], ["Y", 0.3643, 0.6927, 0.8434], ["O", 0.0663, 0.2575, 0.9482], ["O", 0.1987, 0.6755, 0.7078], ["O", 0.8522, 0.3965, 0.6285], ["O", 0.6868, 0.5378, 0.9473], ["O", 0.2029, 0.0214, 0.9492], ["O", 0.0048, 0.0792, 0.6386], ["O", 0.0036, 0.9002, 0.7668], ["O", 0.8582, 0.9077, 0.9746], ["O", 0.1825, 0.6442, 0.8662], ["O", 0.7501, 0.7865, 0.7325], ["Hf", 0.5074, 0.5779, 0.6336], ["O", 0.127, 0.5942, 0.4922], ["O", 0.4159, 0.9989, 0.6623], ["Hf", 0.588, 0.4544, 0.8255], ["Y", 0.1981, 0.6586, 0.5579], ["O", 0.8673, 0.152, 0.8164], ["Hf", 0.043, 0.1719, 0.5325], ["Hf", 0.5796, 0.298, 0.7439], ["O", 0.4251, 0.4294, 0.6644], ["Hf", 0.1167, 0.3033, 0.7331], ["O", 0.013, 0.3667, 0.5139], ["Hf", 0.3546, 0.0653, 0.7194], ["Hf", 0.5188, 0.2776, 0.6416], ["Y", 0.7211, 0.1277, 0.5464], ["Hf", 0.3839, 0.3553, 0.9168], ["O", 0.1545, 0.7375, 0.624], ["O", 0.5896, 0.7936, 0.9509], ["O", 0.2598, 0.3277, 0.7713], ["O", 0.1882, 0.9552, 0.6406], ["Y", 0.8421, 0.7874, 0.798], ["O", 0.9888, 0.0508, 0.8958], ["O", 0.6695, 0.9056, 0.6617], ["Y", 0.2624, 0.4026, 0.6186], ["O", 0.44, 0.9535, 0.5045], ["O", 0.7625, 0.3714, 0.7608], ["O", 0.4957, 0.0625, 0.8507], ["Y", 0.6874, 0.3619, 0.9237], ["Hf", 0.9571, 0.4072, 0.5773], ["Hf", 0.434, 0.9294, 0.8085], ["O", 0.2567, 0.5897, 0.7888], ["O", 0.514, 0.2907, 0.9559], ["Hf", 0.6651, 0.491, 0.5487], ["O", 0.0911, 0.5148, 0.6024], ["O", 0.8421, 0.0832, 0.7087], ["Y", 0.313, 0.8167, 0.6639], ["O", 0.6255, 0.1257, 0.4844], ["O", 0.2729, 0.8591, 0.8176], ["O", 0.0775, 0.0573, 0.4825], ["O", 0.1122, 0.2765, 0.5956], ["O", 0.9406, 0.3071, 0.704], ["Hf", 0.882, 0.9112, 0.9065], ["Y", 0.6861, 0.0919, 0.8344], ["Hf", 0.0413, 0.887, 0.6087], ["O", 0.8865, 0.8453, 0.4848], ["O", 0.001, 0.5057, 0.8661], ["Hf", 0.1875, 0.1287, 0.6237]]}, "definitions": "The barrier for holes is the channel's valence edge less the insulator's, and that for electrons is the insulator's conduction edge less the channel's. By our own rule, the glass's valence edge passes over one filled level for every 20 anions, which in oxides usually puts it 0.2 to 0.7 eV under the highest, and with nitrogen can put it further. Its conduction edge passes over up to as many empty levels that are spread over fewer than ten atoms.", "run_times": ["r²SCAN and HSE06 on the channel's crystal in our DFT code (8 atoms): 41 s on 16 vCPUs (AMD EPYC).", "melt, quench and vibrations of the glass with PET-MAD, 6 runs (99 atoms): 831 to 927 s each on 4 vCPUs (Intel Xeon).", "r²SCAN relaxation of the glass in our DFT code, 6 runs (99 atoms): 112 to 301 s each on 16 vCPUs (AMD EPYC, Intel Xeon).", "levels of the glass in our DFT code, once with HSE06 and twice with dielectric-dependent PBE0, 6 runs (99 atoms): 342 to 863 s each on 16 vCPUs (AMD EPYC, Intel Xeon).", "melt and quench of the insulator on the channel with PET-MAD, 10 runs (221 atoms): 509 to 1,743 s each on 16 vCPUs (AMD EPYC, Intel Xeon).", "r²SCAN relaxation of the stack in our DFT code, 10 runs (221 atoms): 185 to 621 s each on 16 vCPUs (AMD EPYC, Intel Xeon)."]}